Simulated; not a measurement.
{"formula": "RuAgP", "space_group": "P4/nmm", "property": "orbital make-up of the electronic states", "method": {"name": "r²SCAN, with Löwdin's projections of the states", "program": "our DFT code", "known_error": "In our tests on 61 crystals, our DFT code and VASP agreed within 0.05 eV on a centre and 1 point on a share nine times in ten, but another choice of orbitals often changes a share by 10 to 60% of itself, and typically moves a centre by 0.1 eV, or by 0.3 for an early metal's d and 0.7 for a metal's p."}, "notes": ["Our DFT code projects the states on free atoms' orbitals, made orthogonal by Löwdin's method, and our own script averages over energy, so counts and shares are approximate.", "A shell's centre is the mean energy of the middle 80% of its filled states, over all its element's atoms, and its marks are the means around their 10% and 90% points. Its count includes its share of the bonds, so a formally empty shell has one too.", "Energies are from the Fermi level, and states are counted down to −12 eV, or −17 for P 3p. A shell may have gaps between its marks, so its centre is a mean and needn't be a level. Weight in a distant band can pull a mark far out, and the centre too.", "Densities of states are of both spins, and are converged to about 5%, except beside narrow peaks and in dips. Those at the Fermi level are averaged over about 0.1 eV, so beside a steep edge they take in its tail.", "The rest of the states lies in shells that aren't named, such as most elements' outer s, or in no orbital, as between the atoms. Most metals' empty p shells aren't projected on, so their neighbours' counts and shares take in part of that weight."], "values": {"filled_shells": {"Ru 4d": {"electrons_per_atom": 7.5, "centre_eV": -2.89, "lower_mark_eV": -6.2, "upper_mark_eV": -0.8}, "Ag 4d": {"electrons_per_atom": 9.8, "centre_eV": -4.83, "lower_mark_eV": -6.1, "upper_mark_eV": -3.4}, "P 3p": {"electrons_per_atom": 3.5, "centre_eV": -4.92, "lower_mark_eV": -6.8, "upper_mark_eV": -1.7}}, "states_at_the_fermi_level_per_eV_per_atom": 0.17, "mean_states_per_eV_per_atom_in_ranges_from_the_fermi_level": {"−1.5 to 0 eV": 0.74, "−0.3 to 0 eV": 0.2, "0 to 0.3 eV": 0.14, "0 to 1.5 eV": 0.26}, "shares_at_the_fermi_level_percent": {"Ru 4d": 56, "P 3p": 23, "Ag 4d": 6, "the rest": 15}, "states_at_the_fermi_level_per_eV_per_atom_of_its_element": {"Ru 4d": 0.28, "Ag 4d": 0.032, "P 3p": 0.12}}, "structure": {"origin_choice": 2, "cell": {"a": 3.989, "c": 5.909}, "sites": [["Ru", "2a", 0.75, 0.25, 0], ["Ag", "2c", 0.25, 0.25, 0.3804], ["P", "2c", 0.25, 0.25, 0.7968]], "relaxed_in": "r²SCAN", "starting_structure": "a calculated one from the Alexandria database"}, "ground_state": {"method": "r²SCAN", "program": "our DFT code", "energy_above_hull_meV_per_atom": 64, "magnetic_order": "none"}, "notes_on_the_results": {"notes": ["Within 1.5 eV of the Fermi level the density of states, per eV and atom and averaged over about 0.1 eV, is highest (1.43) at −0.95 eV. It stays above half of that from −1.68 to −0.68 eV, which reaches beyond those 1.5 eV. Within 1.5 eV of the Fermi level it is lowest (0.13) at +0.35 eV."]}, "run_times": {"this_property": ["Our DFT code, r²SCAN single point with density of states (6 atoms, 486 k-points, 3,179-point k-mesh for the density of states): 23 s on 4 vCPUs (AMD EPYC)."]}}